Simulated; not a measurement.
{"material": "Rh(111) on SnO(001) (litharge structure)", "family": "metal films on ceramics with which they would react", "design": {"metal": "Rh(111)", "substrate": "SnO(001)"}, "interface": "Rh(111) on SnO(001) (litharge structure)", "metal_structure": "fcc", "model": "A clean film on a clean face, at 0 K. It is strained to a common cell with at least six of its atoms to a layer, and never to a smaller one or a multiple of that, even where the two lattices match, so it usually meets the face at many different sites. The work of adhesion is the work to part them, or twice the metal's surface energy if that is less. The contact angle follows from it by the Young–Dupré equation.", "method": "r²SCAN+rVV10 with PAW at 450 eV, in the DFT code. The learned potential PET-MAD searched for the face's reconstruction and the film's placing, and DFT relaxed the lowest that it found, with the ceramic's lower half held and the film's outer layers rigid. There is no dipole correction. Each material's crystal and surface energy, and an insulator's band edges, were calculated once beforehand, and aren't among this design's timed runs.", "check_against_measurements": {"summary": "This method failed its check. On 45 pairs that would react, changes in the work of adhesion were 1.3 J/m² from those of liquid drops, mostly read at second hand, where 0.45 was allowed and predicting none gives 0.94. Under half of the large changes had the right sign. The drops' works were divided by 0.78, for temperature. A real drop lies on the products of its reaction, while this film lies on the unreacted crystal. The angle was not scored, and the height and any barrier are unchecked.", "properties": {}}, "warnings": ["A barrier below about 1 eV may be no barrier at all, since r²SCAN's Fermi level stops near its own conduction edge, which lies up to 0.8 eV below HSE06's."], "caution": "Some of these results are doubtful; see the notes after them.", "work_of_adhesion_J_per_m2": 2.25, "work_to_part_J_per_m2": 2.25, "work_to_part_before_sides_relax_J_per_m2": 2.33, "work_to_part_by_PET_MAD_J_per_m2": 1.7, "given_back_as_sides_relax_J_per_m2": {"film": 0.04, "ceramic": 0.04}, "contact_angle_degrees": 99, "metal_surface_energy_J_per_m2": 2.67, "ceramic_surface_energy_mean_of_both_faces_J_per_m2": 0.26, "first_layer_above_highest_ceramic_atom_angstrom": 2.21, "first_layer_to_nearest_ceramic_atom": {"Rh–Sn": {"least_angstrom": 2.47, "mean_angstrom": 2.73, "film_atoms": 16, "film_atoms_near_the_least": 13, "near_means_within_angstrom": 0.35}, "Rh–O": {"least_angstrom": 3.38, "mean_angstrom": 3.64, "film_atoms": 16, "film_atoms_near_the_least": 12, "near_means_within_angstrom": 0.35}}, "in_the_top_angstrom_of_a_cell_of_the_bare_face": "1 Sn", "area_angstrom2": 100.7, "film_principal_strains": [0.0116, 0.0012], "angle_as_laid_between_film_shortest_in_plane_bond_and_face_shortest_repeat_degrees": 15.3, "k_mesh": [5, 2, 1], "electron_barrier_with_HSE06_edges_eV": 0.09, "ceramic_HSE06_gap_on_its_mesh_eV": 0.25, "barrier_range_over_the_middle_atoms_eV": 0.07, "barrier_definition": "The bulk's HSE06 conduction edge, lined up on the electrostatic potential at the slab's middle atoms, less the slab's r²SCAN+rVV10 Fermi level. The range is the span of those atoms' line-ups. That span is between single sites of a thin, relaxed slab, and isn't the mean's error. In 173 test designs the innermost atoms alone moved the mean by at most about 0.25 eV.", "bulk_HSE06_and_r2SCAN_edges_seconds_on_16_CPUs": 43, "crystals": ["SnO is indexed in P4/nmm, with a = 3.793 Å, c = 4.761 Å, as DFT relaxed it. It started from the Crystallography Open Database's entry 1100021, which PET-MAD relaxed first."], "structure_relaxed_by_PET_MAD": {"cell_angstrom": [[3.793, 3.793, 0.0], [-15.171, 11.379, 0.0], [0.0, 0.0, 27.28]], "elements": ["Sn", "Sn", "Sn", "Sn", "Sn", "Sn", "Sn", "O", "O", "O", "O", "O", "O", "O", "O", "O", "O", "O", "O", "O", "O", "Sn", "Sn", "Sn", "Sn", "Sn", "Sn", "Sn", "Sn", "Sn", "Sn", "Sn", "Sn", "Sn", "Sn", "O", "O", "O", "O", "O", "O", "O", "O", "O", "O", "O", "O", "O", "O", "Sn", "Sn", "Sn", "Sn", "Sn", "Sn", "Sn", "Rh", "Rh", "Rh", "Rh", "Rh", "Rh", "Rh", "Rh", "Rh", "Rh", "Rh", "Rh", "Rh", "Rh", "Rh", "Rh", "Rh", "Rh", "Rh", "Rh", "Rh", "Rh", "Rh", "Rh", "Rh", "Rh", "Rh", "Rh", "Rh", "Rh", "Rh", "Rh", "Rh", "Rh", "Rh", "Rh", "Rh", "Rh", "Rh", "Rh", "Rh", "Rh", "Rh", "Rh", "Rh", "Rh", "Rh", "Rh", "Rh", "Rh", "Rh", "Rh", "Rh", "Rh", "Rh", "Rh", "Rh", "Rh", "Rh", "Rh", "Rh", "Rh", "Rh", "Rh"], "positions_angstrom": [[-11.379, 13.274, 5.5], [-7.586, 9.482, 5.5], [-11.379, 9.482, 5.5], [-3.793, 5.689, 5.5], [-3.793, 9.482, 5.5], [-0.0, 1.896, 5.5], [-0.0, 5.689, 5.5], [-11.379, 11.378, 6.658], [-7.586, 7.585, 6.658], [-7.586, 11.378, 6.658], [-3.793, 3.792, 6.658], [-3.793, 7.585, 6.658], [-11.379, 15.171, 6.658], [-0.0, 3.792, 6.658], [-9.482, 13.275, 6.658], [-5.689, 9.482, 6.658], [-9.482, 9.482, 6.658], [-1.896, 5.689, 6.658], [-5.689, 5.689, 6.658], [1.896, 1.896, 6.658], [-1.896, 1.896, 6.658], [-9.482, 11.378, 7.811], [-5.689, 7.586, 7.811], [-9.482, 7.586, 7.811], [-1.896, 3.793, 7.811], [-1.896, 7.586, 7.811], [-13.275, 11.378, 7.811], [1.896, 3.793, 7.811], [-11.408, 13.317, 10.665], [-7.578, 9.484, 10.646], [-11.384, 9.494, 10.632], [-3.749, 5.658, 10.664], [-7.574, 5.684, 10.63], [0.017, 1.884, 10.648], [-0.015, 5.712, 10.65], [-11.393, 11.392, 11.799], [-7.579, 7.577, 11.797], [-7.581, 11.392, 11.8], [-3.778, 3.788, 11.845], [-3.777, 7.581, 11.803], [3.789, 3.813, 11.846], [-0.006, 3.796, 11.793], [-9.488, 13.292, 11.8], [-5.674, 9.484, 11.796], [-9.49, 9.487, 11.802], [-1.881, 5.692, 11.846], [-5.677, 5.678, 11.802], [-13.287, 13.295, 11.844], [-1.898, 1.898, 11.797], [-9.514, 11.416, 12.869], [-5.65, 7.553, 12.881], [-9.474, 7.587, 12.952], [-1.847, 3.752, 12.99], [-1.868, 7.57, 12.998], [-13.303, 11.42, 13.004], [1.843, 3.849, 12.978], [-13.282, 17.108, 15.183], [-11.389, 19.003, 15.179], [-14.027, 19.749, 15.294], [-16.612, 20.462, 15.227], [-12.097, 21.612, 15.256], [-14.742, 22.332, 15.232], [-17.337, 23.058, 15.317], [-19.915, 23.767, 15.242], [-22.533, 24.463, 15.279], [-19.225, 21.153, 15.274], [-18.047, 25.634, 15.248], [-20.624, 26.345, 15.316], [-23.212, 27.061, 15.226], [-10.688, 16.411, 15.241], [-21.34, 28.932, 15.231], [-8.75, 18.266, 15.304], [-12.192, 16.019, 17.443], [-10.299, 17.912, 17.443], [-12.895, 18.616, 17.426], [-15.513, 19.328, 17.441], [-10.997, 20.51, 17.419], [-13.608, 21.233, 17.443], [-16.21, 21.93, 17.453], [-18.83, 22.646, 17.451], [-21.433, 23.361, 17.434], [-14.322, 23.836, 17.431], [-16.927, 24.55, 17.453], [-19.532, 25.252, 17.448], [-22.151, 25.964, 17.457], [-24.754, 26.682, 17.419], [-20.245, 27.87, 17.458], [-22.852, 28.571, 17.443], [-11.086, 14.91, 19.593], [-9.19, 16.806, 19.593], [-11.798, 17.518, 19.593], [-14.405, 18.229, 19.593], [-9.901, 19.414, 19.593], [-12.509, 20.125, 19.593], [-15.116, 20.836, 19.593], [-17.724, 21.548, 19.593], [-20.332, 22.259, 19.593], [-13.22, 22.733, 19.593], [-15.828, 23.444, 19.593], [-18.435, 24.155, 19.593], [-21.043, 24.866, 19.593], [-23.65, 25.577, 19.593], [-19.146, 26.763, 19.593], [-21.754, 27.474, 19.593], [-13.299, 17.123, 21.78], [-11.403, 19.019, 21.78], [-14.01, 19.73, 21.78], [-16.618, 20.441, 21.78], [-12.114, 21.627, 21.78], [-14.721, 22.338, 21.78], [-17.329, 23.049, 21.78], [-19.936, 23.76, 21.78], [-22.544, 24.471, 21.78], [-19.225, 21.152, 21.78], [-18.04, 25.656, 21.78], [-20.648, 26.368, 21.78], [-23.255, 27.079, 21.78], [-10.691, 16.412, 21.78], [-21.359, 28.975, 21.78], [-8.795, 18.308, 21.78]]}, "structure_relaxed_by_DFT": {"cell_angstrom": [[3.793, 3.793, 0.0], [-15.171, 11.379, 0.0], [0.0, 0.0, 27.28]], "elements": ["Sn", "Sn", "Sn", "Sn", "Sn", "Sn", "Sn", "O", "O", "O", "O", "O", "O", "O", "O", "O", "O", "O", "O", "O", "O", "Sn", "Sn", "Sn", "Sn", "Sn", "Sn", "Sn", "Sn", "Sn", "Sn", "Sn", "Sn", "Sn", "Sn", "O", "O", "O", "O", "O", "O", "O", "O", "O", "O", "O", "O", "O", "O", "Sn", "Sn", "Sn", "Sn", "Sn", "Sn", "Sn", "Rh", "Rh", "Rh", "Rh", "Rh", "Rh", "Rh", "Rh", "Rh", "Rh", "Rh", "Rh", "Rh", "Rh", "Rh", "Rh", "Rh", "Rh", "Rh", "Rh", "Rh", "Rh", "Rh", "Rh", "Rh", "Rh", "Rh", "Rh", "Rh", "Rh", "Rh", "Rh", "Rh", "Rh", "Rh", "Rh", "Rh", "Rh", "Rh", "Rh", "Rh", "Rh", "Rh", "Rh", "Rh", "Rh", "Rh", "Rh", "Rh", "Rh", "Rh", "Rh", "Rh", "Rh", "Rh", "Rh", "Rh", "Rh", "Rh", "Rh", "Rh", "Rh", "Rh", "Rh"], "positions_angstrom": [[-11.379, 13.274, 5.5], [-7.586, 9.482, 5.5], [-11.379, 9.482, 5.5], [-3.793, 5.689, 5.5], [-3.793, 9.482, 5.5], [-0.0, 1.896, 5.5], [-0.0, 5.689, 5.5], [-11.379, 11.378, 6.658], [-7.586, 7.585, 6.658], [-7.586, 11.378, 6.658], [-3.793, 3.792, 6.658], [-3.793, 7.585, 6.658], [-11.379, 15.171, 6.658], [-0.0, 3.792, 6.658], [-9.482, 13.275, 6.658], [-5.689, 9.482, 6.658], [-9.482, 9.482, 6.658], [-1.896, 5.689, 6.658], [-5.689, 5.689, 6.658], [1.896, 1.896, 6.658], [-1.896, 1.896, 6.658], [-9.482, 11.378, 7.811], [-5.689, 7.586, 7.811], [-9.482, 7.586, 7.811], [-1.896, 3.793, 7.811], [-1.896, 7.586, 7.811], [-13.275, 11.378, 7.811], [1.896, 3.793, 7.811], [-11.414, 13.317, 10.376], [-7.581, 9.484, 10.349], [-11.394, 9.492, 10.335], [-3.748, 5.654, 10.37], [-7.577, 5.674, 10.331], [0.018, 1.873, 10.343], [-0.026, 5.713, 10.343], [-11.404, 11.385, 11.497], [-7.577, 7.572, 11.486], [-7.582, 11.389, 11.491], [-3.762, 3.784, 11.536], [-3.791, 7.575, 11.49], [3.8, 3.813, 11.537], [-0.024, 3.789, 11.47], [-9.492, 13.275, 11.492], [-5.676, 9.48, 11.49], [-9.491, 9.489, 11.487], [-1.878, 5.702, 11.535], [-5.681, 5.664, 11.491], [-13.29, 13.307, 11.537], [-1.903, 1.876, 11.472], [-9.515, 11.406, 12.554], [-5.652, 7.542, 12.562], [-9.472, 7.579, 12.669], [-1.836, 3.723, 12.688], [-1.859, 7.557, 12.714], [-13.313, 11.425, 12.72], [1.817, 3.86, 12.68], [-13.287, 17.104, 14.854], [-11.389, 19.002, 14.85], [-14.015, 19.732, 14.963], [-16.612, 20.445, 14.907], [-12.108, 21.616, 14.932], [-14.731, 22.327, 14.909], [-17.326, 23.041, 14.993], [-19.922, 23.753, 14.928], [-22.53, 24.45, 14.954], [-19.224, 21.145, 14.949], [-18.041, 25.634, 14.933], [-20.633, 26.347, 14.996], [-23.223, 27.058, 14.913], [-10.678, 16.394, 14.918], [-21.343, 28.938, 14.916], [-8.767, 18.277, 14.976], [-12.19, 16.016, 17.111], [-10.302, 17.904, 17.111], [-12.889, 18.603, 17.093], [-15.513, 19.325, 17.11], [-11.007, 20.513, 17.085], [-13.611, 21.226, 17.111], [-16.208, 21.921, 17.112], [-18.835, 22.641, 17.119], [-21.44, 23.36, 17.119], [-14.33, 23.836, 17.111], [-16.929, 24.546, 17.119], [-19.535, 25.247, 17.105], [-22.156, 25.958, 17.124], [-24.754, 26.675, 17.097], [-20.245, 27.868, 17.124], [-22.862, 28.575, 17.104], [-11.089, 14.906, 19.267], [-9.192, 16.803, 19.267], [-11.8, 17.514, 19.267], [-14.408, 18.225, 19.267], [-9.904, 19.41, 19.267], [-12.511, 20.121, 19.267], [-15.119, 20.832, 19.267], [-17.726, 21.544, 19.267], [-20.334, 22.255, 19.267], [-13.222, 22.729, 19.267], [-15.83, 23.44, 19.267], [-18.438, 24.151, 19.267], [-21.045, 24.862, 19.267], [-23.653, 25.574, 19.267], [-19.149, 26.759, 19.267], [-21.756, 27.47, 19.267], [-13.301, 17.119, 21.454], [-11.405, 19.015, 21.454], [-14.013, 19.726, 21.454], [-16.62, 20.437, 21.454], [-12.116, 21.623, 21.454], [-14.724, 22.334, 21.454], [-17.331, 23.045, 21.454], [-19.939, 23.756, 21.454], [-22.546, 24.467, 21.454], [-19.228, 21.149, 21.454], [-18.042, 25.653, 21.454], [-20.65, 26.364, 21.454], [-23.258, 27.075, 21.454], [-10.694, 16.408, 21.454], [-21.361, 28.971, 21.454], [-8.797, 18.304, 21.454]]}, "notes_on_the_results": {"warnings": ["With so narrow a gap in HSE06, the slab probably has next to none in r²SCAN, so the barrier means little.", "The ceramic itself would cleave for less than the work of adhesion, at 0.51 J/m².", "By PET-MAD's energies of known phases, these two would react, by 0.19 eV an atom. This is their contact before any new phase has grown."]}, "run_times": ["search of a film's placings with PET-MAD (120 atoms): 71 s on 16 vCPUs (AMD EPYC).", "r²SCAN+rVV10 relaxation of a slab, 5 runs (56 to 120 atoms): 74 to 593 s each on 16 vCPUs (AMD EPYC, Intel Xeon).", "r²SCAN+rVV10 levels of a slab (120 atoms): 196 s on 16 vCPUs (Intel Xeon)."]}